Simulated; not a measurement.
{"formula": "HfPt2Au", "space_group": "Pmmn", "property": "orbital make-up of the electronic states", "method": {"name": "r²SCAN, with Löwdin's projections of the states", "program": "our DFT code", "known_error": "In our tests on 61 crystals, our DFT code and VASP agreed within 0.05 eV on a centre and 1 point on a share nine times in ten, but another choice of orbitals often changes a share by 10 to 60% of itself, and typically moves a centre by 0.1 eV, or by 0.3 for an early metal's d and 0.7 for a metal's p."}, "notes": ["Our DFT code projects the states on free atoms' orbitals, made orthogonal by Löwdin's method, and our own script averages over energy, so counts and shares are approximate.", "A shell's centre is the mean energy of the middle 80% of its filled states, over all its element's atoms, and its marks are the means around their 10% and 90% points. Its count includes its share of the bonds, so a formally empty shell has one too.", "Energies are from the Fermi level, and states are counted down to −12 eV, or −17 for Hf 5d. A shell may have gaps between its marks, so its centre is a mean and needn't be a level. Weight in a distant band can pull a mark far out, and the centre too.", "Densities of states are of both spins, and are converged to about 5%, except beside narrow peaks and in dips. Those at the Fermi level are averaged over about 0.1 eV, so beside a steep edge they take in its tail.", "The rest of the states lies in shells that aren't named, such as most elements' outer s, or in no orbital, as between the atoms. Most metals' empty p shells aren't projected on, so their neighbours' counts and shares take in part of that weight.", "These states are calculated without spin–orbit coupling, which would split Au 5d, Hf 5d and Pt 5d."], "structure": {"origin_choice": 2, "cell": {"a": 4.722, "b": 5.705, "c": 4.963}, "sites": [["Hf", "2a", 0.25, 0.25, 0.1709], ["Pt", "4e", 0.25, 0, 0.6742], ["Au", "2b", 0.25, 0.75, 0.1744]], "relaxed_in": "r²SCAN", "starting_structure": "a calculated one from the Alexandria database"}, "values": {"filled_shells": {"Hf 5d": {"electrons_per_atom": 3.0, "centre_eV": -3.43, "lower_mark_eV": -6.6, "upper_mark_eV": -0.6}, "Pt 5d": {"electrons_per_atom": 9.0, "centre_eV": -3.4, "lower_mark_eV": -6.0, "upper_mark_eV": -1.5}, "Au 5d": {"electrons_per_atom": 9.6, "centre_eV": -5.15, "lower_mark_eV": -6.5, "upper_mark_eV": -2.4}}, "states_at_the_fermi_level_per_eV_per_atom": 0.35, "mean_states_per_eV_per_atom_in_ranges_from_the_fermi_level": {"−1.5 to 0 eV": 0.63, "−0.3 to 0 eV": 0.38, "0 to 0.3 eV": 0.31, "0 to 1.5 eV": 0.38}, "shares_at_the_fermi_level_percent": {"Hf 5d": 39, "Pt 5d": 25, "Au 5d": 7, "the rest": 30}, "states_at_the_fermi_level_per_eV_per_atom_of_its_element": {"Hf 5d": 0.54, "Pt 5d": 0.17, "Au 5d": 0.091}}, "ground_state": {"method": "r²SCAN", "program": "our DFT code", "energy_above_hull_meV_per_atom": 36, "magnetic_order": "none"}, "notes_on_the_results": {"notes": ["Within 1.5 eV of the Fermi level the density of states, per eV and atom and averaged over about 0.1 eV, is highest (1.60) at −1.35 eV. Within 1.5 eV of the Fermi level it is lowest (0.28) at +0.35 eV."]}, "run_times": {"this_property": ["Our DFT code, r²SCAN single point with density of states (8 atoms, 336 k-points, 2,184-point k-mesh for the density of states): 33 s on 16 vCPUs (AMD EPYC)."]}}